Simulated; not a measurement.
{"formula": "Sr6Au5Sn", "space_group": "Immm", "property": "relaxed structure and formation energy", "method": {"name": "r²SCAN", "program": "dft", "known_error": "On alloys and other crystals with few anions or none in our tests, it missed measured formation enthalpies by 0.05 eV per atom and volumes by 1.5% on average. Its competing phases and elements may have used any of our builds. Put on one zero, their energies agreed within 0.13 meV per atom in nine of ten, but about one magnetic run in fifty ended in another state."}, "notes": ["A learned potential took the relaxation's first steps, and DFT finished it. No distortion of lower symmetry was looked for, except any that an order of spins or orbitals brings, so the crystal may be unstable against one.", "The values with spin–orbit coupling rest on a further run, with no atom moved. All the others leave it out.", "The hull is built from a list of measured and predicted phases of these elements, in the same method. Most of those were relaxed by a learned potential and then loosely by DFT, which in a few left the potential's cell as it was.", "In our tests the cohesive energies of 22 transition metals missed by 0.4 eV per atom on average, and a compound carries its elements' errors in proportion.", "The states at the Fermi level are averaged over about 0.1 eV.", "A label such as Sr1 counts that element's sites, in the structure's order.", "The formation energy is relative to fcc Sr (ferromagnetic in r²SCAN, unlike the real metal; the moments lower that metal by about 8 meV per Sr atom), fcc Au and grey Sn.", "Our list of phases has no other structure of this formula, so none was compared.", "r²SCAN puts grey tin, the reference for Sn, about 0.1 eV per atom too far below white tin, the metal (against the real difference in Mehl et al., arXiv:2010.07168). So a metal's formation energy can be about 0.1 eV too high for each Sn atom, as our fit to measured intermetallics also finds, with a wide scatter. That changes its energy above the hull only where elemental Sn is a competing phase."], "values": {"formation_energy_eV_per_atom": -0.751, "energy_above_hull_meV_per_atom": 67, "cohesive_energy_eV_per_atom": 3.35, "band_gap_eV": 0.0, "states_at_fermi_level_per_eV_per_atom": 0.57, "unenhanced_sommerfeld_coefficient_mJ_per_K2_per_mol_of_atoms": 1.35, "density_g_per_cm3": 7.87, "volume_Å3_per_atom": 28.65, "magnetic_order": "none", "formation_energy_with_spin_orbit_eV_per_atom": -0.741, "band_gap_with_spin_orbit_eV": 0.0, "states_at_fermi_level_with_spin_orbit_per_eV_per_atom": 0.62, "dimensions_of_bonding": 3, "is_polar": false, "nearest_neighbours_Å": {"Sr–Au": 3.29, "Sr–Sn": 3.37}, "neighbours": {"Sr1": "6 Au (2 at 3.29, 2 at 3.31 and 2 at 3.35 Å), 2 Sn at 3.37 Å and 5 Sr (1 at 3.78 and 4 at 3.85 Å)", "Sr2": "7 Au at 3.32 to 3.36 Å, 1 Sn at 3.38 Å and 6 Sr at 3.79 to 3.94 Å", "Au1": "8 Sr (4 at 3.29 and 4 at 3.36 Å)", "Au2": "8 Sr (2 at 3.31, 4 at 3.32 and 2 at 3.33 Å) [cube]", "Au3": "8 Sr (4 at 3.34 and 4 at 3.35 Å)", "Sn": "8 Sr (4 at 3.37 and 4 at 3.38 Å)"}, "shortest_distances_of_other_pairs_Å": {"Au–Sn": 3.8, "Au–Au": 3.83}, "lowest_mixture_of_other_formulas": [{"formula": "SrAu", "space_group": "P2_1/m", "share_of_atoms": 0.833, "formation_energy_eV_per_atom": -0.822, "structure_is_from": "the Materials Project"}, {"formula": "SrSn", "space_group": "Cmcm", "share_of_atoms": 0.167, "formation_energy_eV_per_atom": -0.795, "structure_is_from": "the Materials Project"}], "energy_above_that_mixture_meV_per_atom": 67}, "structure": {"cell": {"a": 5.395, "b": 7.81, "c": 16.316}, "sites": [["Sr", "4g", 0, 0.242, 0], ["Sr", "8l", 0, 0.2524, 0.3314], ["Au", "2b", 0, 0.5, 0.5], ["Au", "4i", 0, 0, 0.1669], ["Au", "4j", 0.5, 0, 0.336], ["Sn", "2c", 0.5, 0.5, 0]], "relaxed_in": "r²SCAN", "before_relaxation": {"source": "a calculated one from the Alexandria database", "space_group": "Immm", "cell": {"a": 5.437, "b": 7.875, "c": 16.384}, "sites": [["Sr", "4g", 0, 0.2426, 0], ["Sr", "8l", 0, 0.2523, 0.3312], ["Au", "2b", 0, 0.5, 0.5], ["Au", "4i", 0, 0, 0.1675], ["Au", "4j", 0.5, 0, 0.3375], ["Sn", "2c", 0.5, 0.5, 0]]}}, "notes_on_the_results": {"notes": ["No lower state came from starting with parallel or opposed spins."]}, "run_times": {"relaxation_and_ground_state": ["The learned potential PET-MAD, first guess at the structure, which DFT may not use (12 atoms): 12 s on 4 vCPUs (AMD EPYC).", "r²SCAN single point, 3 runs (12 atoms): from 14 s (120 k-points, light settings) to 45 s (24 k-points, spin-polarised) on 4 vCPUs (AMD EPYC), summing to 84 s.", "r²SCAN single point, 9 runs (spin-polarised, light settings): from 9 s (12 atoms, 120 k-points) to 17 s (24 atoms, 60 k-points) on 16 vCPUs (AMD EPYC), summing to 97 s.", "r²SCAN relaxation (12 atoms, 135 k-points, 5 steps): 15 s on 16 vCPUs (AMD EPYC).", "r²SCAN single point with band energies (12 atoms, 135 k-points, bands at 110 k-points): 18 s on 16 vCPUs (AMD EPYC).", "r²SCAN single point with density of states (12 atoms, 72 k-points, 576-point k-mesh for the density of states): 15 s on 16 vCPUs (AMD EPYC).", "r²SCAN+SOC single point with density of states (12 atoms, 72 k-points, 576-point k-mesh for the density of states): 41 s on 16 vCPUs (AMD EPYC).", "Together these used 56 vCPU-minutes."]}}